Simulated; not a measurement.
{"material": "amorphous Hf₀.₆Si₀.₄O₁.₂₂N₀.₅₂ on 4H-SiC", "family": "amorphous insulators on GaN and silicon carbide", "design": {"channel": "4H-SiC", "host": "Hf", "guest": "Si", "share": 0.4, "nitrogen": 0.3}, "what": "band alignment of amorphous Hf₀.₆Si₀.₄O₁.₂₂N₀.₅₂ on 4H-SiC(0001)", "method": "The line-up is the mean of 10 stacks in r²SCAN, and the insulator's edges are the median of 6 vibrating cells in dielectric-dependent PBE0. All were quenched with the learned potential PET-MAD. The channel's edges are HSE06's, with spin–orbit coupling. The code is our DFT code, but for the channel's lattice and spin–orbit shift and the permittivity, which are VASP's. The interfaces are abrupt, with no interlayer. A stack has a gap if r²SCAN gives it over 0.3 eV at its one k-point. The others are averaged in, and the barriers are unsound if they are the majority. The optical permittivity is from r²SCAN in VASP.", "check_against_measurements": {"summary": "Barriers for holes were compared with 18 photoemission values from three groups, mostly of simple oxides on GaN. A change of insulator within one group's values was 0.63 eV off, against 1.03 eV for predicting no change, but among the metal oxides alone it was hardly better than predicting no change. Barriers for electrons failed the same check (1.6 eV off, no better than no change), and oxynitrides, the interface's own dipole and the other properties are unchecked.", "properties": {"barrier for holes": {"bar": "missed, with an error in a change of 0.63 eV, where 0.5 was allowed and predicting no change gives 1.03", "least_change_taken_as_resolved": "0.65 eV"}}, "failed": {"barrier for electrons": "an error in a change of 1.63 eV, against a bar of 0.50 and 1.60 for predicting no change"}}, "known_limit": "Against 12 measured cases on GaN and SiC, ten of this method's conduction edges were within about 0.8 eV, as often high as low. MgO's was about 3 eV too low, and that of an oxide of Al and Ti 1.5 eV too high. So a change in the barrier for electrons between insulators was no better than predicting none.", "caveats": ["By our own rule, a cell is partly crystallised if its cations' strongest Bragg peak is over half a perfect crystal's. Glassy ones have 0.15 to 0.4 of it, and some lie between.", "The hybrid's gaps of these glasses can miss those of real films by about 2 eV either way. Silica's is 9.9 eV against a measured 8.9 (Afanas'ev and Stesmans, 2000), and MgO's barriers on GaN are 2.3 eV for holes and 0.1 for electrons, against a measured 1.2 and 2.8 (Supardan and colleagues, 2019)."], "against_photoemission": "This very pair wasn't compared. In the check's HfO₂ on 4H-SiC, the insulator's conduction edge over the channel's valence edge is 0.23 eV above one group's measured value, and the barrier for holes is 0.57 eV above one group's measured value. Nitrogen moves the valence edge, and this design may miss by another amount.", "percent_of_stacks_with_a_gap": 100.0, "channel_gap_ev": 3.137, "values": {"electron_barrier_ev": 0.773, "hole_barrier_ev": 1.243, "insulator_gap_ev": 5.153, "density_g_cm3": 6.649, "optical_permittivity": 3.99}, "standard_errors_of_sampling": {"electron_barrier_ev": 0.121, "hole_barrier_ev": 0.087, "insulator_gap_ev": 0.133, "density_g_cm3": 0.112, "optical_permittivity": 0.035}, "partly_crystallised_but_counted_with_the_rest": {"stacks": "0 of 10", "cells_of_the_glass": "0 of 6"}, "definitions": "The barrier for holes is the channel's valence edge less the insulator's, and that for electrons is the insulator's conduction edge less the channel's. By our own rule, the glass's valence edge passes over one filled level for every 20 anions, which in oxides usually puts it 0.2 to 0.7 eV under the highest, and with nitrogen can put it further. Its conduction edge passes over up to as many empty levels that are spread over fewer than ten atoms.", "run_times": ["r²SCAN and HSE06 on the channel's crystal in our DFT code (8 atoms): 8 s on 16 vCPUs (Intel Xeon).", "melt, quench and vibrations of the glass with PET-MAD, 6 runs (110 atoms): 1,594 to 2,235 s each on 4 vCPUs (AMD EPYC).", "r²SCAN relaxation of the glass in our DFT code, 6 runs (110 atoms): 132 to 493 s each on 16 vCPUs (AMD EPYC, Intel Xeon).", "levels of the glass in our DFT code, once with HSE06 and twice with dielectric-dependent PBE0, 6 runs (110 atoms): 408 to 631 s each on 16 vCPUs (AMD EPYC, Intel Xeon).", "melt and quench of the insulator on the channel with PET-MAD, 10 runs (288 atoms): 636 to 1,786 s each on 16 vCPUs (AMD EPYC, Intel Xeon).", "r²SCAN relaxation of the stack in our DFT code, 10 runs (384 atoms): 231 to 625 s each on 16 vCPUs (AMD EPYC, Intel Xeon)."]}